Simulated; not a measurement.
{"formula": "SrIn2P2", "space_group": "P6_3/mmc", "property": "shifts of the vibrations at Γ with pressure", "method": {"name": "harmonic modes at Γ, from force constants by displacements in r²SCAN+rVV10, in cells with 2% less and more volume, with the shape and atoms relaxed", "program": "The DFT code, with our own scripts for the modes and their slopes", "known_error": "In our tests on 14 insulators without moments, half of 62 measured slopes, all under 10 cm⁻¹ per GPa, were met within 0.4, and nine in ten within 1.1."}, "notes": ["A Grüneisen parameter is −d ln ν/d ln V, and a slope is that times the frequency over the bulk modulus, both at zero pressure and 0 K.", "Under 50 cm⁻¹ neither a Grüneisen parameter nor a slope counts as a value, since a small error in the forces can change them much.", "In our tests, two codes' Grüneisen parameters differed by up to 0.15 for lines above 170 cm⁻¹, and mostly by up to 0.4 for those from 90 to 150, and none under 90 was compared. For a line near 90 cm⁻¹ that pressure softens fast, they were −5.9 and −4.4.", "Polar modes are taken at their transverse frequencies."], "caution": "The crystal's structure or ground state is in some doubt; see the notes after the results.", "values": {"highest_mode_slope_cm-1_per_GPa": 5.2, "highest_mode_gruneisen_parameter": 1.06, "least_gruneisen_parameter_of_modes_from_50_cm-1": 0.6, "modes": [{"frequency_cm-1": 36, "symmetry": "E2u", "allowed_in": "neither Raman nor infrared", "gruneisen_parameter": null, "slope_cm-1_per_GPa": null, "kinetic_energy_and_motion": "In 61%, Sr 25%"}, {"frequency_cm-1": 56, "symmetry": "E2g", "allowed_in": "Raman", "gruneisen_parameter": 1.7, "slope_cm-1_per_GPa": 1.6, "kinetic_energy_and_motion": "In 87%"}, {"frequency_cm-1": 63, "symmetry": "E1g", "allowed_in": "Raman", "gruneisen_parameter": 0.6, "slope_cm-1_per_GPa": 0.6, "kinetic_energy_and_motion": "In 89%"}, {"frequency_cm-1": 78, "symmetry": "B1g", "allowed_in": "neither Raman nor infrared", "gruneisen_parameter": 1.1, "slope_cm-1_per_GPa": 1.4, "kinetic_energy_and_motion": "In 88%"}, {"frequency_cm-1": 101, "symmetry": "B2u", "allowed_in": "neither Raman nor infrared", "gruneisen_parameter": 1.4, "slope_cm-1_per_GPa": 2.5, "kinetic_energy_and_motion": "Sr 60%, In 21%, P 19%"}, {"frequency_cm-1": 102, "symmetry": "E2u", "allowed_in": "neither Raman nor infrared", "gruneisen_parameter": 1.7, "slope_cm-1_per_GPa": 3.0, "kinetic_energy_and_motion": "Sr 71%, In 29%"}, {"frequency_cm-1": 103, "symmetry": "E1u", "allowed_in": "infrared", "gruneisen_parameter": 1.9, "slope_cm-1_per_GPa": 3.2, "kinetic_energy_and_motion": "Sr 73%, In 27%"}, {"frequency_cm-1": 154, "symmetry": "A2u", "allowed_in": "infrared", "gruneisen_parameter": 1.4, "slope_cm-1_per_GPa": 3.6, "kinetic_energy_and_motion": "Sr 75%, In 25%"}, {"frequency_cm-1": 166, "symmetry": "A1g", "allowed_in": "Raman", "gruneisen_parameter": 1.6, "slope_cm-1_per_GPa": 4.5, "kinetic_energy_and_motion": "In 79%, P 21%"}, {"frequency_cm-1": 194, "symmetry": "B2u", "allowed_in": "neither Raman nor infrared", "gruneisen_parameter": 1.33, "slope_cm-1_per_GPa": 4.4, "kinetic_energy_and_motion": "In 65%, Sr 32%"}, {"frequency_cm-1": 226, "symmetry": "A2u", "allowed_in": "infrared", "gruneisen_parameter": 1.48, "slope_cm-1_per_GPa": 5.7, "kinetic_energy_and_motion": "P 83%; stretches In–P"}, {"frequency_cm-1": 261, "symmetry": "E2u", "allowed_in": "neither Raman nor infrared", "gruneisen_parameter": 1.73, "slope_cm-1_per_GPa": 7.6, "kinetic_energy_and_motion": "P 86%; stretches In–P"}, {"frequency_cm-1": 262, "symmetry": "E1u", "allowed_in": "infrared", "gruneisen_parameter": 1.72, "slope_cm-1_per_GPa": 7.6, "kinetic_energy_and_motion": "P 84%; stretches In–P"}, {"frequency_cm-1": 265, "symmetry": "E1g", "allowed_in": "Raman", "gruneisen_parameter": 1.64, "slope_cm-1_per_GPa": 7.3, "kinetic_energy_and_motion": "P 89%; stretches In–P"}, {"frequency_cm-1": 266, "symmetry": "E2g", "allowed_in": "Raman", "gruneisen_parameter": 1.63, "slope_cm-1_per_GPa": 7.3, "kinetic_energy_and_motion": "P 87%; stretches In–P"}, {"frequency_cm-1": 278, "symmetry": "B1g", "allowed_in": "neither Raman nor infrared", "gruneisen_parameter": 0.96, "slope_cm-1_per_GPa": 4.5, "kinetic_energy_and_motion": "P 88%; stretches In–P"}, {"frequency_cm-1": 282, "symmetry": "A1g", "allowed_in": "Raman", "gruneisen_parameter": 0.97, "slope_cm-1_per_GPa": 4.6, "kinetic_energy_and_motion": "P 79%, In 21%; stretches In–P"}, {"frequency_cm-1": 288, "symmetry": "B2u", "allowed_in": "neither Raman nor infrared", "gruneisen_parameter": 1.06, "slope_cm-1_per_GPa": 5.2, "kinetic_energy_and_motion": "P 78%"}], "bulk_modulus_GPa": 59, "percent_change_of_axes_for_1_percent_of_volume": {"a": 0.33, "c": 0.33}}, "structure": {"cell": {"a": 4.105, "c": 17.855}, "sites": [["Sr", "2a", 0, 0, 0], ["In", "4f", "1/3", "2/3", 0.1722], ["P", "4f", "1/3", "2/3", 0.6087]], "relaxed_in": "r²SCAN+rVV10", "starting_structure": "a measured one from the Crystallography Open Database"}, "ground_state": {"method": "r²SCAN+rVV10", "program": "dft", "energy_above_hull_meV_per_atom": 0, "magnetic_order": "none"}, "notes_on_the_results": {"notes": ["A separate calculation of its harmonic spectrum, by frozen waves, found no imaginary mode at its own wavevectors.", "The remaining notes are on the crystal's structure and ground state.", "Learned potentials relaxed some other structures of this formula and put them higher, and DFT didn't calculate them, so one may still be lower.", "At its size, the gap in r²SCAN+rVV10 is typically 20 to 40% too narrow, by our tests, and can be under half the real one."]}, "run_times": {"this_property": ["r²SCAN+rVV10 relaxation in a fixed cell, 5 runs (10 atoms, 243 k-points): from 8 s (1 step) to 10 s (4 steps) on 16 vCPUs (AMD EPYC), summing to 44 s.", "r²SCAN+rVV10 finite-difference Γ-point phonons with their ground state, 4 runs (10 atoms): from 38 s (243 k-points) to 1.9 min (900 k-points) on 16 vCPUs (AMD EPYC), summing to 6.0 min.", "Together these used 1.8 vCPU-hours."]}}